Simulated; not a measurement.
{"formula": "Ba2BeP2", "space_group": "Ibam", "property": "lattice thermal conductivity", "of": {"temperature_K": 600}, "method": {"name": "the phonons' Boltzmann equation with three-phonon, four-phonon and isotope scattering, and wave-like tunnelling between branches, on forces from r²SCAN+rVV10", "program": "The DFT code, phono3py 4.13 and FourPhonon 1.3, with our own scripts for the force constants", "known_error": "In our test of r²SCAN near 300 K on 7 crystals with such strongly damped phonons, it was typically a factor of 1.4 from the measured value, and mostly too low."}, "notes": ["The crystal is taken as perfectly ordered, and any mixing of its elements on one kind of site, as in a solid solution, would usually lower the conductivity, and greatly if their masses differ widely.", "The conductivity is a mean over directions, for the perfect lattice as it is at 0 K, whether or not that survives to this temperature.", "The force constants were fitted to the forces in 128 randomly displaced supercells, with Born charges found by perturbation theory with r²SCAN.", "The strongest bonds set the cubic forces' share, which says little of a loosely held atom.", "The carriers' medians are weighted by the heat that each mode carries, and that of the free path needn't be the product of the other two. These medians follow whichever modes still carry the heat, so more scattering can raise them.", "Branches are counted from the lowest at each wavevector.", "The phonons' mesh has 990 wavevectors, and a listed mode's share of the heat is that of all its equivalent wavevectors together. The modes nearest Γ also stand for the longer waves that the mesh misses, so their shares, and those of the lowest frequencies, depend on the mesh.", "Tunnelling between branches is in the conductivity, and is left out of the shares of the heat and of the medians.", "Wavevectors q are in the reciprocal axes of the conventional cell. After ≡ comes the shortest equivalent one."], "caution": "Some of these results are doubtful; see the notes after them.", "values": {"conductivity_W_per_m_K": 1.5, "conductivity_by_axis_W_per_m_K": {"a": 1.4, "b": 1.1, "c": 2.1}, "isotopically_pure_conductivity_W_per_m_K": 1.5, "conductivity_in_100_nm_grains_W_per_m_K": 1.2, "conductivity_by_axis_within_one_100_nm_grain_W_per_m_K": {"a": 1.1, "b": 0.86, "c": 1.7}, "frequency_below_which_heat_is_carried_in_100_nm_grains_cm-1": {"50%": 50, "90%": 172}, "percent_of_heat_by_the_lowest_three_branches_in_100_nm_grains": 65, "lattice_thermal_diffusivity_mm2_per_s": 0.99, "isochoric_heat_capacity_MJ_per_m3_K": 1.53, "heat_carriers": {"median_free_path_nm": 17, "median_speed_km_per_s": 2.1, "median_lifetime_ps": 7.0, "percent_of_heat_capacity_that_carries_half_the_heat": 1.1}, "frequency_below_which_heat_is_carried_cm-1": {"50%": 45, "90%": 111}, "percent_of_heat_by_frequency_cm-1": {"0 to 25": 23, "25 to 50": 36, "50 to 75": 22, "75 to 100": 9, "100 to 125": 1, "125 to 150": 0, "150 to 175": 2, "175 to 200": 3, "200 to 225": 2, "over 225": 3}, "percent_of_heat_by_branch": {"1": 24, "2": 22, "3": 27, "4": 2, "5": 3, "6": 3, "7 to 30": 20}, "modes_that_carry_the_most_heat": [{"branch": 3, "at": "q = (0, 1/5, 1/11)", "equivalent_wavevectors": 4, "frequency_cm-1": 28, "speed_km_per_s": 4.0, "lifetime_ps": 20, "percent_of_heat": 2.3}, {"branch": 3, "at": "q = (1/9, 1/5, 1/11)", "equivalent_wavevectors": 8, "frequency_cm-1": 35, "speed_km_per_s": 3.9, "lifetime_ps": 11, "percent_of_heat": 2.2}, {"branch": 3, "at": "q = (0, 0, 1/11)", "equivalent_wavevectors": 2, "frequency_cm-1": 25, "speed_km_per_s": 4.8, "lifetime_ps": 23, "percent_of_heat": 2.2}, {"branch": 3, "at": "q = (1/9, 0, 0)", "equivalent_wavevectors": 2, "frequency_cm-1": 23, "speed_km_per_s": 4.1, "lifetime_ps": 24, "percent_of_heat": 1.9}, {"branch": 3, "at": "q = (1/9, 1/5, 0)", "equivalent_wavevectors": 4, "frequency_cm-1": 30, "speed_km_per_s": 3.8, "lifetime_ps": 16, "percent_of_heat": 1.8}, {"branch": 3, "at": "q = (0, 1/5, 0)", "equivalent_wavevectors": 2, "frequency_cm-1": 23, "speed_km_per_s": 4.3, "lifetime_ps": 23, "percent_of_heat": 1.8}, {"branch": 1, "at": "q = (1/9, 0, 0)", "equivalent_wavevectors": 2, "frequency_cm-1": 12, "speed_km_per_s": 2.1, "lifetime_ps": 84, "percent_of_heat": 1.8}, {"branch": 3, "at": "q = (1/9, 0, 1/11)", "equivalent_wavevectors": 4, "frequency_cm-1": 31, "speed_km_per_s": 4.2, "lifetime_ps": 13, "percent_of_heat": 1.6}], "heat_capacity_weighted_anharmonic_linewidth_percent_of_frequency": 4.8, "cubic_forces_at_classical_thermal_displacements_percent_of_harmonic": 28, "four_phonon_percent_of_heat_carrying_phonons_scattering": 13, "tunnelling_percent_of_conductivity": 10}, "structure": {"cell": {"a": 6.646, "b": 13.024, "c": 6.109}, "sites": [["Ba", "8j", 0.1952, 0.3609, 0], ["Be", "4a", 0, 0, 0.25], ["P", "8j", 0.1818, 0.0976, 0]], "relaxed_in": "r²SCAN+rVV10", "starting_structure": "a calculated one, made by putting other elements into a structure from the Materials Project or the Crystallography Open Database and relaxing it with the learned potential PET-OMat"}, "ground_state": {"method": "r²SCAN+rVV10", "program": "dft", "energy_above_hull_meV_per_atom": 0, "magnetic_order": "none"}, "notes_on_the_results": {"notes": ["The conductivity would be 16% higher without four-phonon scattering, and 1% lower in the relaxation-time approximation.", "Our own correction for the longest sound waves, which phono3py's mesh samples poorly, gives 10% of the conductivity.", "The grains' walls are taken to scatter every phonon. The conductivity in grains includes 0.15 W/(m K) of tunnelling, which was calculated again with the walls' scattering added to the modes' widths. The values by axis within one grain include tunnelling.", "Tunnelling isn't calculated again for the mean values without four-phonon scattering and with one isotope of each element, but is held at 0.15 W/(m K).", "By the fitted force constants, the lowest optical mode at Γ is 72 cm⁻¹, moving the atoms mostly along a, with 96% of its kinetic energy on Ba; and the lowest mode of the waves that double the cell, at the zone-boundary point q = (0, 0, 1) ≡ (0, 1, 0), is 34 cm⁻¹, moving the atoms mostly along a, with 75% of its kinetic energy on Ba and 21% on P. Under 40 cm⁻¹ the fit can be off by tens of cm⁻¹, and can hide a weak instability. A mode can be low because its atoms are heavy, so these shares needn't show which atom is held most loosely.", "At 600 K its phonons are strongly damped. Heat then also shifts their frequencies, which is left out, and can change the value by a third or more.", "A separate calculation of its harmonic spectrum, by frozen waves, found no imaginary mode at its own wavevectors.", "The remaining notes are on the crystal's structure and ground state.", "At its size, the gap in r²SCAN+rVV10 is typically 20 to 40% too narrow, by our tests, and can be under half the real one."]}, "run_times": {"this_property": ["Drawing of randomly displaced supercells: 2 s on 4 vCPUs (Intel Xeon).", "r²SCAN+rVV10 single point, 114 runs: from 5 s (30 atoms, 2×2×2 k-mesh) to 28 s (50 atoms, 9 k-points) on 16 vCPUs (Intel Xeon), summing to 21 min.", "r²SCAN+rVV10 single point, 18 runs: from 16 s (30 atoms, 6 k-points) to 48 s (40 atoms, 4 k-points) on 4 vCPUs (Intel Xeon), summing to 8.3 min.", "r²SCAN DFPT permittivity and Born charges with their ground state (10 atoms, 147 k-points, further k-points of its own for the field's response): 50 s on 16 vCPUs (Intel Xeon).", "phono3py and FourPhonon, phonon Boltzmann transport with three-phonon scattering and randomly sampled four-phonon processes, after a fit of force constants to given forces (10 atoms, 990 three-phonon q-points): 4.1 min on 16 vCPUs (Intel Xeon).", "Together these used 7.6 vCPU-hours."]}}